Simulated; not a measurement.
{"formula": "WO3", "space_group": "P-42_1m", "property": "Bader charges", "method": {"name": "r²SCAN, with Bader's analysis of the density", "program": "our DFT code", "known_error": "In our tests on over 100 crystals, our DFT code's and VASP's mean charges of an element differed by 0.01 e in the median, and by about 0.3 e at most, in perchlorates, where our DFT code's match a calculation with all the electrons."}, "notes": ["A Bader charge is not an oxidation state: in a salt it's usually smaller, and in an alloy it also counts how the atoms share the space.", "Our own script averages the atoms' charges, and gives any maximum of the density on a bond between two like atoms of a non-metal or metalloid to those atoms.", "The values leave out spin–orbit coupling.", "The remaining notes are on the crystal's structure and ground state.", "The gap in r²SCAN is typically 20 to 30% too narrow, by our tests."], "structure": {"cell": {"a": 7.563, "c": 3.901}, "sites": [["W", "4e", 0.2309, 0.7309, 0.0598], ["O", "4e", 0.2438, 0.7438, 0.5093], ["O", "8f", 0.0057, 0.2509, 0.005]], "relaxed_in": "r²SCAN", "starting_structure": "a calculated one from the Materials Project"}, "values": {"mean_charges_e": {"W": 3.19, "O": -1.06}, "mean_basin_volumes_Å3": {"W": 8.9, "O": 14.9}}, "ground_state": {"method": "r²SCAN", "program": "our DFT code", "energy_above_hull_meV_per_atom": 0, "magnetic_order": "none"}, "notes_on_the_results": {"notes": ["The basins leave out 4% of the cell, where the density is under 0.001 electrons per bohr³."]}, "run_times": {"this_property": ["Our DFT code, r²SCAN single point with Bader charges (16 atoms, 180 k-points): 16 s on 4 vCPUs (AMD EPYC)."]}}